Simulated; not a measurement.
{"formula": "MgZrNi2Bi2", "space_group": "I-42d", "property": "electronic permittivity and Born charges", "method": {"name": "HSE06 perturbation theory, with the ions held, on the structure from r²SCAN", "program": "dft", "known_error": "In our tests of HSE06 on 19 crystals without moments, the electronic permittivity was typically 2% from the measured one, and at worst 35% too low."}, "notes": ["The structure's stability wasn't tested in HSE06.", "The values leave out spin–orbit coupling.", "The remaining notes are on the crystal's structure and ground state.", "Without spin–orbit coupling, the gap in r²SCAN of a compound of Pb, Bi or Po can be far wider than the real one, as it is in PbTe and Bi₂Te₃."], "caution": "Some of these results are doubtful; see the notes after them.", "values": {"electronic_permittivity": null, "refractive_index": null, "principal_refractive_indices": null, "birefringence": null, "reflectance_below_the_gap": null, "electronic_polarisability_Å3_per_formula_unit": null, "electronic_permittivity_tensor": null, "born_charges_e": null}, "structure": {"cell": {"a": 6.218, "c": 12.434}, "sites": [["Mg", "4a", 0, 0, 0], ["Zr", "4b", 0, 0, 0.5], ["Ni", "8d", 0.2651, 0.25, 0.125], ["Bi", "8c", 0, 0, 0.2447]], "relaxed_in": "r²SCAN", "starting_structure": "a calculated one from the Open Quantum Materials Database"}, "ground_state": {"method": "r²SCAN", "program": "dft", "energy_above_hull_meV_per_atom": 0, "magnetic_order": "none"}, "notes_on_the_results": {"notes": ["The numbers that follow are only as calculated, and are too unsure to count as results. The response to a field didn't converge with the k-points of our usual mesh, and no finer one was run.", "Electronic permittivity ε∞, with the ions held: 19.27 in the plane of a and b and 18.91 along c, with a mean of 19.15. Well below the gap and above the vibrations, the mean gives a refractive index of 4.376, and the birefringence is 0.041, with the lower index for a field along c.", "Born charges in e, as means over directions: Mg +2.49, Zr +2.23, Ni −2.57 (principal values −3.11, −2.63 and −1.98), Bi +0.21 (principal values −0.07, +0.21 and +0.49).", "Where the gap without exact exchange is narrow or closed, as it is here, HSE06's electronic permittivity can be far off."]}, "run_times": {"this_property": ["HSE06 single point (12 atoms, 32 k-points): 21 s on 16 vCPUs (Intel Xeon).", "HSE06 DFPT permittivity and Born charges with their ground state (12 atoms, 32 k-points): 18 min on 16 vCPUs (Intel Xeon).", "Together these used 5.0 vCPU-hours."]}}